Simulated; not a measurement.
{"formula": "Na2PtH6", "space_group": "Fm-3m", "property": "refractive index and optical absorption", "method": {"name": "r²SCAN by independent particles, moved to HSE06's gap, without excitons, local fields, phonons or spin–orbit coupling", "program": "dft", "known_error": "In our tests on 54 crystals with direct gaps over 1.2 eV, it missed the refractive index measured below the gap by 3% on average, while Abbe numbers were about a quarter too high, and absorption near the edge was often only half the measured."}, "notes": ["The onsets share the error of HSE06's gap. In our tests on nine compounds of Pd, Pt or Ir without moments, none an oxide, fluoride or chloride, HSE06 missed the measured gap by 0.3 eV on average, either way.", "The remaining notes are on the crystal's structure and ground state.", "The gap in r²SCAN is typically 20 to 30% too narrow, by our tests.", "With spin–orbit coupling a gap in r²SCAN is usually too narrow, so it needn't be nearer the real one than the gap without."], "caution": "Some of these results are doubtful; see the notes after them.", "values": {"refractive_index_at_long_wavelengths": 1.84, "electronic_permittivity": 3.4, "refractive_index_at_589_nm": 1.89, "abbe_number": 27, "onset_of_direct_absorption_at_1_per_μm_eV": 5.45, "onset_above_band_gap_eV": 0.84, "onset_of_direct_absorption_at_10_per_μm_eV": 5.51, "direct_absorption_at_589_nm_per_μm": 0, "efficiency_of_an_ideal_solar_cell_0.5_μm_thick_by_direct_absorption_percent": 0.0}, "structure": {"cell": {"a": 7.266}, "sites": [["Na", "8c", 0.25, 0.25, 0.25], ["Pt", "4a", 0, 0, 0], ["H", "24e", 0.2251, 0, 0]], "relaxed_in": "r²SCAN", "starting_structure": "a calculated one from the Materials Project"}, "ground_state": {"method": "r²SCAN", "program": "dft", "energy_above_hull_meV_per_atom": 0, "magnetic_order": "none"}, "notes_on_the_results": {"notes": ["Every transition is moved up by 0.69 eV, which makes the least direct gap 5.45 eV, as in HSE06. The band gap in HSE06 is 4.61 eV, and without phonons nothing is absorbed between the two.", "The transition across r²SCAN's least direct gap, at X, is allowed: its Kane energy 2|p|²/m is 6.22 eV, as a mean over polarisations. That is summed over the 2 transitions within about 0.03 eV of the lowest.", "Up to 12 eV, the mean ε₂, smoothed, has peaks of 6.3 at 6.4 eV, 4.2 at 8.6 eV, 4.9 at 9.4 eV and 3.2 at 10.4 eV.", "Spin–orbit coupling, which is left out, narrows the least direct gap by 0.17 eV, and may move the onsets by as much."]}, "run_times": {"this_property": ["HSE06 single point with band energies (9 atoms, 4×4×4 k-mesh, bands at 1 k-point): 7 s on 16 vCPUs (AMD EPYC).", "r²SCAN single point with independent-particle optics, 2 runs (9 atoms, 6×6×6 k-mesh): 5 s (1 k-point for the optics, 21 empty bands) and 11 s (29 empty bands) on 4 vCPUs (AMD EPYC).", "Together these used 2.9 vCPU-minutes."]}}